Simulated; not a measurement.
{"formula": "Sc2Rh4Ga3", "space_group": "C2/m", "property": "optical response and colour of a metal", "method": {"name": "r²SCAN", "program": "dft", "known_error": "In our tests on 21 metals, its reflectance near 633 nm missed the measured one by 4 percentage points in the median, but by 19 to 28 in copper, TiN and AuAl₂, and in an earlier test by 38 in VN."}, "notes": ["The spectrum is that of independent particles, without local fields or spin–orbit coupling. The free electrons' damping isn't calculated, but taken as 0.1 eV. The transitions between bands are smeared by 0.1 eV, and their lifetimes, which would smooth peaks and dips, are left out.", "A reflectance is a flat surface's at normal incidence, and the colour is that of its mirror reflection in daylight. They and ε are means over polarisations. The film is free-standing and has that mean ε, and the sunlight is AM1.5G. The sphere is far smaller than the wavelength, and a value for a range is a mean over photon energy. The dip is the lowest clear local minimum from 390 to 750 nm, and its place is only rough.", "The lowest plasmon is taken as the first energy at which ε₁ rises through zero with an ε₂ under 2, or under 5 if that zero is sharp. The strongest peak of energy loss can lie far higher. Over 8 eV ε₁ often grazes zero, so the plasmon can be many eV wide, and another zero could have counted. Its energy hasn't been tested against measurement."], "values": {"unscreened_plasma_energy_of_free_electrons_eV": 3.39, "least_unscreened_plasma_energy_over_polarisations_eV": 3.26, "polarisation_of_plasmon_and_onset": "none, as they are those of the mean ε", "lowest_plasmon_eV": 14.56, "interband_onset_eV": null, "reflectance_percent": {"450 nm": 44, "550 nm": 48, "633 nm": 53, "650 nm": 54}, "permittivity_at_633_nm": {"ε1": -0.11, "ε2": 20}, "dip_in_reflectance": {"wavelength_nm": 460, "reflectance_percent": 44}, "interband_ε2": {"0.5 eV": 35, "0.75 eV": 35, "1 eV": 34, "1.25 eV": 31, "1.5 eV": 26, "2 eV": 18, "3 eV": 14, "5 eV": 12}, "plasmonic_quality_−ε1/ε2_at_633_nm": 0.01, "colour_CIELAB": {"L*": 75, "a*": 2, "b*": 5, "C*": 6}, "sunlight_absorbed_by_an_opaque_piece_percent": 46, "daylight_through_a_10_nm_film_percent": 27, "width_of_hyperbolic_range_eV": 0.0, "absorption_of_a_small_sphere_in_water_um2_per_um3": {"400 to 700 nm": 14, "700 to 1350 nm": 4.8}, "mean_interband_ε2_from_800_to_2500_nm": 32}, "structure": {"cell": {"a": 7.777, "b": 4.294, "c": 8.172, "beta": 94.72}, "sites": [["Sc", "4i", 0.3137, 0, 0.7777], ["Rh", "4i", 0.0353, 0, 0.3313], ["Rh", "4i", 0.3453, 0, 0.1048], ["Ga", "2a", 0, 0, 0], ["Ga", "4i", 0.3562, 0, 0.4192]], "relaxed_in": "r²SCAN", "starting_structure": "a calculated one from the Alexandria database"}, "ground_state": {"method": "r²SCAN", "program": "dft", "energy_above_hull_meV_per_atom": 90, "magnetic_order": "none"}, "notes_on_the_results": {"notes": ["The free electrons' plasma energy is 3.39 eV (3.5 at 14° from a, 3.4 along b and 3.3 at 18° from c). The mean ε₁ first rises through zero at 0.57 eV, but with an ε₂ of 40 that is too damped to count as a plasmon. The lowest zero that is sharp, or has little loss, is the plasmon at 14.56 eV.", "The mean ε₂ of the transitions between bands is already over 1 at 0.3 eV, the lowest energy that is looked at, so no onset is given. A clear window, in which it stays under 1 just above the plasmon, is looked for only where the plasmon lies under 5 eV.", "At 633 nm, by axis, ε is −3.1 + 23i along b, −0.66 + 20i at 35° from a and 3.4 + 16i at 30° from c. Depending on the polarisation, the reflectance runs from 46 to 59%, a contrast of 13 points.", "The absorption of a small sphere of it in water has no strong, clear peak between 0.5 and 5 eV, but rises to 42 μm² per μm³ by 5 eV. The sphere's plasmon needs ε₁ near −3.5 and a small ε₂.", "From 4.02 eV to 4.79 eV, ε₁ is negative for one polarisation and positive for another, and that is the widest of several such stretches. But to count as hyperbolic it has to be larger in size than ε₂ in both, and no such range is 0.05 eV wide. Within that stretch it comes nearest at 4.20 eV, where ε is −1.2 + 14i perpendicular to the ab plane and 2.3 + 14i along b."]}, "run_times": {"this_property": ["r²SCAN single point with independent-particle optics (9 atoms, 484 k-points, 137 bands, k·p interpolation between the k-points): 2.6 min on 4 vCPUs (Intel Xeon)."]}}